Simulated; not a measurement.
{"formula": "Ba2Zn3F10", "space_group": "C2/m", "property": "dielectric response", "method": {"name": "r²SCAN perturbation theory, at 0 K", "program": "dft", "known_error": "In our tests against measurements, in r²SCAN, electronic permittivities of main-group and closed-shell compounds were typically 4% too high (65 crystals)."}, "notes": ["The indices and the reflectance, at normal incidence, hold well below the gap and above the vibrations, and the polarisability is by Clausius and Mossotti's relation. A single permittivity is a mean over directions, and the single index and the reflectance follow from the mean electronic permittivity. The principal indices are listed lowest first, and the birefringence is their spread.", "Tensors have x along a and y in the plane of a and b, and a Born tensor is that of the atom at its site's listed position, with a row for each direction of the field. An element's sites are numbered in the structure's order.", "The listed frequencies are harmonic, at Γ and transverse, with each degenerate set given once, and a negative one is imaginary. Stability away from Γ wasn't calculated.", "The remaining notes are on the crystal's structure and ground state.", "The gap of a halide in r²SCAN is typically 25 to 35% too narrow, by our tests."], "caution": "Some of these results are doubtful; see the notes after them.", "values": {"static_permittivity": null, "electronic_permittivity": 2.46, "ionic_permittivity": null, "refractive_index": 1.57, "principal_refractive_indices": [1.563, 1.571, 1.576], "birefringence": 0.012, "reflectance_below_the_gap": 0.049, "electronic_polarisability_Å3_per_formula_unit": 16.0, "static_permittivity_tensor": null, "electronic_permittivity_tensor": [[2.47, 0, 0], [0, 2.48, 0], [0, 0, 2.44]], "born_charges_e": [{"site": "Ba1", "mean": 2.66, "tensor": [[2.72, 0, -0.09], [0, 2.67, 0], [-0.12, 0, 2.6]]}, {"site": "Ba2", "mean": 2.68, "tensor": [[2.67, 0, -0.03], [0, 2.67, 0], [-0.05, 0, 2.7]]}, {"site": "Zn1", "mean": 2.24, "tensor": [[2.38, 0, -0.02], [0, 2.37, 0], [-0.02, 0, 1.98]]}, {"site": "Zn2", "mean": 2.24, "tensor": [[2.13, 0, 0.02], [0, 2.37, 0], [0.04, 0, 2.24]]}, {"site": "Zn3", "mean": 2.29, "tensor": [[2.35, 0, 0.07], [0, 2.18, 0], [0.13, 0, 2.33]]}, {"site": "F1", "mean": -1.24, "tensor": [[-1.3, 0.25, 0.03], [0.26, -1.37, -0.05], [0, -0.02, -1.07]]}, {"site": "F2", "mean": -1.23, "tensor": [[-1.43, 0, -0.12], [0, -1.3, 0], [-0.14, 0, -0.96]]}, {"site": "F3", "mean": -1.15, "tensor": [[-1.12, 0, 0.16], [0, -1.23, 0], [0.15, 0, -1.09]]}, {"site": "F4", "mean": -1.21, "tensor": [[-1.08, 0, -0.04], [0, -1.15, 0], [-0.04, 0, -1.42]]}, {"site": "F5", "mean": -1.22, "tensor": [[-0.96, 0, -0.04], [0, -1.11, 0], [-0.02, 0, -1.58]]}, {"site": "F6", "mean": -1.17, "tensor": [[-0.75, 0, -0.02], [0, -1.18, 0], [-0.02, 0, -1.57]]}, {"site": "F7", "mean": -1.2, "tensor": [[-1.45, -0.14, -0.07], [-0.11, -1.15, 0.01], [-0.06, 0.04, -1.01]]}, {"site": "F8", "mean": -1.25, "tensor": [[-1.35, 0.19, 0.1], [0.22, -1.32, -0.04], [0.12, -0.04, -1.07]]}], "infrared_active_frequencies_cm-1": [-17, 62, 64, 72, 75, 78, 82, 87, 109, 118, 125, 140, 140, 141, 169, 170, 176, 180, 184, 193, 197, 203, 205, 209, 219, 246, 255, 257, 261, 269, 283, 285, 290, 322, 328, 339, 348, 368, 374, 390, 404, 415, 455, 461, 499], "permittivity_that_each_adds": null, "other_optical_frequencies_cm-1": [61, 73, 74, 78, 96, 105, 109, 112, 126, 131, 135, 142, 148, 149, 171, 173, 178, 180, 192, 192, 194, 198, 199, 234, 237, 237, 244, 254, 268, 290, 295, 298, 340, 362, 366, 381, 388, 405, 407, 443, 483, 493], "highest_polar_longitudinal_frequency_cm-1": 505}, "structure": {"cell": {"a": 18.675, "b": 5.997, "c": 7.841, "beta": 111.48}, "sites": [["Ba", "4i", 0.1151, 0, 0.7206], ["Ba", "4i", 0.2197, 0, 0.314], ["Zn", "4g", 0, 0.2426, 0], ["Zn", "4i", 0.3238, 0, 0.9789], ["Zn", "4i", 0.4258, 0, 0.5468], ["F", "4e", 0.25, 0.25, 0], ["F", "4h", 0, 0.2754, 0.5], ["F", "4i", 0.0153, 0, 0.1868], ["F", "4i", 0.2628, 0, 0.7145], ["F", "4i", 0.3653, 0, 0.253], ["F", "4i", 0.4802, 0, 0.8188], ["F", "8j", 0.1123, 0.2365, 0.0314], ["F", "8j", 0.1495, 0.2597, 0.4751]], "relaxed_in": "r²SCAN", "starting_structure": "a calculated one from the Materials Project"}, "ground_state": {"method": "r²SCAN", "program": "dft", "energy_above_hull_meV_per_atom": 0, "magnetic_order": "none"}, "notes_on_the_results": {"notes": ["The static permittivity is too unsure to count as a result. A polar vibration, at 17i cm⁻¹, is too near zero to tell whether the crystal would distort, since for such a vibration a real frequency under 27 cm⁻¹ can't be told from an imaginary one. From the electrons and the real vibrations alone, the static permittivity would be 15.9 along b, and from 10.9 to 11.6 in the plane of a and c, with a mean of 12.8.", "The lowest optical vibration's kinetic energy is 82% F and 18% Ba, and the highest one's 97% F.", "By site, the lowest vibration's kinetic energy is 27% F4, 21% F1, 20% F5, 11% Ba2 and 11% F8.", "The structure's symmetry forbids piezoelectricity."]}, "run_times": {"this_property": ["r²SCAN DFPT Γ-point phonons, permittivity and Born charges with their ground state (30 atoms, 24 k-points, further k-points of its own for the field's response): 8.1 min on 4 vCPUs (Intel Xeon Platinum 8175M)."]}}